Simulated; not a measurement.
{"formula": "SrAu2Bi4", "space_group": "Cmmm", "property": "Mössbauer parameters", "of": {"nucleus": "197Au"}, "method": {"name": "r²SCAN+rVV10", "program": "dft", "known_error": "Those of linear gold(I) were 11 to 38% too small, and those of square-planar gold(III) up to 1.9 mm/s off, most of all where the measured one is near zero."}, "notes": ["Spin–orbit coupling is left out, which can move the gradients at and beside Au and Bi. In our tests it moved some heavy elements' by next to nothing, and Bi's in Bi₂Se₃ by over half.", "The line was fitted to shifts from −1.47 to +2.45 mm/s, so one outside that range may be further off."], "structure": {"cell": {"a": 4.632, "b": 18.888, "c": 4.627}, "sites": [["Sr", "2a", 0, 0, 0], ["Au", "4j", 0, 0.4295, 0.5], ["Bi", "4i", 0, 0.3333, 0], ["Bi", "4j", 0, 0.1653, 0.5]], "relaxed_in": "r²SCAN+rVV10", "starting_structure": "a calculated one from the Alexandria database"}, "values": {"sites": {"Au": {"isomer_shift_mm_per_s": null, "quadrupole_splitting_mm_per_s": -1.53, "Vzz_1e21_V_per_m2": -14.4, "asymmetry": 0.02, "Vzz_axis": "along b (towards a neighbouring Au)"}}}, "ground_state": {"method": "r²SCAN+rVV10", "program": "dft", "energy_above_hull_meV_per_atom": 84, "magnetic_order": "none"}, "notes_on_the_results": {"notes": ["The parameters are for atoms at rest. Velocities are for the γ ray of 77.3 keV. The splitting has the sign of eQVzz, for the ground level's tabulated quadrupole moment Q of +547 mb (Stone, IAEA, INDC(NDS)-0833, 2021).", "At Au the isomer shift comes out as +3.22 mm/s.", "By Löwdin's projections in the DFT code, Au's d orbitals hold 9.67 electrons, and dxy + dx²−y² − (dxz + dyz)/2 − dz² is −0.02, with z along the axis of Vzz. These counts move charge from anions to cations, so they compare only between sites with like neighbours, and to about 0.03 electron. A positive imbalance makes Vzz more positive, but uneven p orbitals, which aren't counted, often outweigh it.", "The isomer shift is against a source in Pt, from the density at the nucleus by a straight line that is fitted to the measured shifts of 12 sites. It misses those by nearly a fifth of their range, so the shift isn't given as a value."]}, "run_times": {"this_property": ["r²SCAN+rVV10 single point with electric field gradients (7 atoms, 1,944 k-points): 53 s on 4 vCPUs (Intel Xeon).", "r²SCAN+rVV10 single point with electric field gradients on a coarser k-mesh as a check (7 atoms, 896 k-points): 28 s on 4 vCPUs (Intel Xeon).", "r²SCAN+rVV10 single point (7 atoms, 540 k-points): 17 s on 16 vCPUs (AMD EPYC).", "Together these used 9.9 vCPU-minutes."]}}